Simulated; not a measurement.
{"formula": "K4Y3US8", "space_group": "R-3m", "property": "relaxed structure and formation energy", "method": {"name": "r²SCAN+rVV10", "program": "dft", "known_error": "On compounds of Pa to Cm in our tests, with or without rVV10, it missed over 50 measured formation enthalpies by 0.07 to 0.08 eV per atom and 147 volumes by 2.2% on average. Its competing phases and elements may have used any of our builds. Put on one zero, their energies agreed within 0.13 meV per atom in nine of ten, but about one magnetic run in fifty ended in another state."}, "notes": ["A learned potential took the relaxation's first steps, and DFT finished it. No distortion of lower symmetry was looked for, except any that an order of spins or orbitals brings, so the crystal may be unstable against one.", "The values with spin–orbit coupling rest on a further run, with no atom moved and the spins started along c. All the others leave it out. With Pa to Cm we haven't tested the coupling's effect on the formation energy against measurement, and it can differ much between functionals and between programs.", "The hull is built from a list of measured and predicted phases of these elements, in the same method. Most of those were relaxed by a learned potential and then loosely by DFT, which in a few left the potential's cell as it was.", "In our tests the cohesive energies of 22 transition metals missed by 0.4 eV per atom on average, and a compound carries its elements' errors in proportion.", "In our tests the cohesive energies of Th to Cm missed by up to 1 eV per atom.", "A label such as K1 counts that element's sites, in the structure's order.", "The formation energy is relative to bcc K, hcp Y (ferromagnetic in r²SCAN+rVV10, unlike the real metal; the moments lower that metal by about 40 meV per Y atom), α-U and orthorhombic S₈.", "Our list of phases has no other structure of this formula, so none was compared.", "A partly filled 5f shell has several states in r²SCAN, and a calculation can end in one that is up to 0.1 eV per atom above the lowest, with another gap and another ranking of the magnetic orders.", "The moments on uranium are the spins alone, without the orbital moment, which opposes the spin and is usually as large or larger. The real moments on uranium, and their order, may be quite different, or they may vanish.", "Uranium has no stable isotope, so this crystal is radioactive.", "Whether the band gap is direct is left open, since the calculated cell, of 32 atoms, is nearly 8 copies of a smaller one, whose bands it folds together. r²SCAN puts the filled 5f levels of uranium too high and the empty ones too low, so the real gap may be much wider than r²SCAN's.", "r²SCAN+rVV10 can choose the wrong magnetic order, or give one to a crystal that really has none."], "caution": "Some of these results are doubtful; see the notes after them.", "values": {"formation_energy_eV_per_atom": -2.092, "energy_above_hull_meV_per_atom": 6, "cohesive_energy_eV_per_atom": 5.05, "band_gap_eV": 0.23, "density_g_per_cm3": 3.67, "volume_Å3_per_atom": 25.94, "magnetic_order": "antiferromagnetic", "kind_of_order_is_decided_in_this_method": true, "net_moment_μB_per_formula_unit": 0.0, "formation_energy_with_spin_orbit_eV_per_atom": -2.085, "band_gap_with_spin_orbit_eV": 0.16, "dimensions_of_bonding": 3, "is_polar": false, "nearest_neighbours_Å": {"Y–S": 2.76, "U–S": 2.82, "K–S": 3.14}, "neighbours": {"K1": "6 S at 3.14 Å [KS₆ octahedron, angles 79 to 101°]", "K2": "6 S (2 at 3.18 and 4 at 3.19 Å) [KS₆ octahedron, angles 79 to 101°]", "Y": "6 S (4 at 2.76 and 2 at 2.77 Å) [YS₆ octahedron, angles 86 to 94°]", "U": "6 S at 2.82 Å [US₆ octahedron, angles 86 to 94°]", "S1": "3 Y at 2.77 Å and 3 K at 3.18 Å", "S2": "2 Y at 2.76 Å, 1 U at 2.82 Å and 3 K (1 at 3.14 and 2 at 3.19 Å)"}, "lowest_mixture_of_other_formulas": [{"formula": "KYS2", "space_group": "R-3m", "share_of_atoms": 0.75, "formation_energy_eV_per_atom": -2.206, "structure_is_from": "the Materials Project"}, {"formula": "KUS2", "space_group": "R-3m", "share_of_atoms": 0.25, "formation_energy_eV_per_atom": -1.777, "structure_is_from": "Alexandria"}], "energy_above_that_mixture_meV_per_atom": 6}, "structure": {"cell": {"a": 8.119, "c": 21.81}, "sites": [["K", "3a", 0, 0, 0], ["K", "9e", 0.5, 0, 0], ["Y", "9d", 0.5, 0, 0.5], ["U", "3b", 0, 0, 0.5], ["S", "6c", 0, 0, 0.2347], ["S", "18h", 0.1637, 0.8363, 0.0979]], "relaxed_in": "r²SCAN+rVV10", "before_relaxation": {"source": "a calculated one from the Alexandria database", "space_group": "R-3m", "cell": {"a": 8.126, "c": 22.142}, "sites": [["K", "3a", 0, 0, 0], ["K", "9e", 0.5, 0, 0], ["Y", "9d", 0.5, 0, 0.5], ["U", "3b", 0, 0, 0.5], ["S", "6c", 0, 0, 0.2342], ["S", "18h", 0.1665, 0.8335, 0.0991]]}}, "notes_on_the_results": {"notes": ["Through its 6 S, Y shares edges with 4 Y and 2 U. Through its 6 S, U shares edges with 6 Y. That count leaves out K.", "Spin–orbit coupling changes the gap by at most a third, and on average narrows the direct gaps by under a third of the least one, so the bands are taken not to be inverted by it. Its band edges weren't searched for again with spin–orbit coupling, so its gap with that may be too wide."]}, "run_times": {"relaxation_and_ground_state": ["The learned potential PET-OMat, first guess at the structure, which DFT may not use (16 atoms): 10 s on 4 vCPUs (Intel Xeon).", "r²SCAN+rVV10 single point (16 atoms, 3×3×3 k-mesh, spin-polarised): 1.9 min on 4 vCPUs (Intel Xeon).", "r²SCAN+rVV10 single point, 13 runs: from 15 s (16 atoms, 5×5×5 k-mesh, light settings) to 28 min (32 atoms, 432 k-points, spin-polarised) on 16 vCPUs (Intel Xeon), summing to 78 min.", "r²SCAN+rVV10 single point (64 atoms, 216 k-points, spin-polarised): 37 min on 32 vCPUs (Intel Xeon).", "r²SCAN+rVV10 relaxation, 5 runs (spin-polarised): from 3.2 min (16 atoms, 100 k-points, 6 steps) to 23 min (64 atoms, 12 k-points, 4 steps) on 16 vCPUs (Intel Xeon), summing to 51 min.", "r²SCAN+rVV10 single point, with its SCF unconverged (64 atoms, 216 k-points, spin-polarised): 43 min on 32 vCPUs (Intel Xeon).", "r²SCAN+rVV10 single point, out of memory (64 atoms, 216 k-points, spin-polarised): 3 s on 32 vCPUs (Intel Xeon).", "r²SCAN+rVV10 single point with band energies, 3 runs (32 atoms, spin-polarised): from 5.0 min (18 k-points, bands at 9 k-points) to 13 min (432 k-points, bands at 10 k-points) on 16 vCPUs, summing to 27 min.", "r²SCAN+rVV10+SOC single point with band energies (32 atoms, 18 k-points, bands at 9 k-points): 2.0 min on 16 vCPUs (Intel Xeon).", "Together these used 85 vCPU-hours."]}}